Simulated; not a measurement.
{"formula": "MgRh4ZnAl2", "space_group": "P4/mmm", "property": "orbital make-up of the electronic states", "method": {"name": "r²SCAN, with Löwdin's projections of the states", "program": "our DFT code", "known_error": "In our tests on 61 crystals, our DFT code and VASP agreed within 0.05 eV on a centre and 1 point on a share nine times in ten, but another choice of orbitals often changes a share by 10 to 60% of itself, and typically moves a centre by 0.1 eV, or by 0.3 for an early metal's d and 0.7 for a metal's p."}, "notes": ["Our DFT code projects the states on free atoms' orbitals, made orthogonal by Löwdin's method, and our own script averages over energy, so counts and shares are approximate.", "A shell's centre is the mean energy of the middle 80% of its filled states, over all its element's atoms, and its marks are the means around their 10% and 90% points. Its count includes its share of the bonds, so a formally empty shell has one too.", "In our tests against measurement (in arXiv:1505.05245 and arXiv:2007.11150), r²SCAN put the d states of Zn and Cd 1.6 to 3.2 eV too high.", "Energies are from the Fermi level, and states are counted down to −12 eV, or −17 for Zn 3d and Al 3p. A shell may have gaps between its marks, so its centre is a mean and needn't be a level. Weight in a distant band can pull a mark far out, and the centre too.", "Densities of states are of both spins, and are converged to about 5%, except beside narrow peaks and in dips. Those at the Fermi level are averaged over about 0.1 eV, so beside a steep edge they take in its tail.", "The rest of the states lies in shells that aren't named, such as most elements' outer s, or in no orbital, as between the atoms. Most metals' empty p shells aren't projected on, so their neighbours' counts and shares take in part of that weight."], "values": {"filled_shells": {"Rh 4d": {"electrons_per_atom": 8.6, "centre_eV": -2.39, "lower_mark_eV": -4.6, "upper_mark_eV": -0.9}, "Zn 3d": {"electrons_per_atom": 9.9, "centre_eV": -6.96, "lower_mark_eV": -7.2, "upper_mark_eV": -5.8}, "Al 3p": {"electrons_per_atom": 2.3, "centre_eV": -3.58, "lower_mark_eV": -6.4, "upper_mark_eV": -1.0}}, "states_at_the_fermi_level_per_eV_per_atom": 0.26, "mean_states_per_eV_per_atom_in_ranges_from_the_fermi_level": {"−1.5 to 0 eV": 0.94, "−0.3 to 0 eV": 0.3, "0 to 0.3 eV": 0.25, "0 to 1.5 eV": 0.22}, "shares_at_the_fermi_level_percent": {"Rh 4d": 68, "Al 3p": 15, "Zn 3d": 1, "the rest": 16}, "states_at_the_fermi_level_per_eV_per_atom_of_its_element": {"Rh 4d": 0.36, "Zn 3d": 0.016, "Al 3p": 0.16}}, "structure": {"cell": {"a": 4.239, "c": 6.003}, "sites": [["Mg", "1a", 0, 0, 0], ["Rh", "4i", 0, 0.5, 0.2546], ["Zn", "1d", 0.5, 0.5, 0.5], ["Al", "1b", 0, 0, 0.5], ["Al", "1c", 0.5, 0.5, 0]], "relaxed_in": "r²SCAN", "starting_structure": "a calculated one from the Open Quantum Materials Database"}, "ground_state": {"method": "r²SCAN", "program": "our DFT code", "energy_above_hull_meV_per_atom": 0, "magnetic_order": "none"}, "notes_on_the_results": {"notes": ["Within 1.5 eV of the Fermi level the density of states, per eV and atom and averaged over about 0.1 eV, is highest (1.62) at the lower end of that range. Within 1.5 eV of the Fermi level it is lowest (0.13) at +0.65 eV."]}, "run_times": {"this_property": ["Our DFT code, r²SCAN single point with density of states (8 atoms, 486 k-points, 2,816-point k-mesh for the density of states): 11 s on 16 vCPUs (AMD EPYC)."]}}